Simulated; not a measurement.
{"formula": "LaPtSnSi", "space_group": "P2_1/m", "property": "relaxed structure and formation energy", "method": {"name": "r²SCAN", "program": "dft", "known_error": "On alloys and other crystals with few anions or none in our tests, it missed measured formation enthalpies by 0.05 eV per atom and volumes by 1.5% on average. Its competing phases and elements may have used one too. Put on one zero, their energies agreed within 0.13 meV per atom in nine of ten, but about one magnetic run in fifty ended in another state."}, "notes": ["A learned potential took the relaxation's first steps, and DFT finished it. No distortion of lower symmetry was looked for, except any that an order of spins or orbitals brings, so the crystal may be unstable against one.", "The values with spin–orbit coupling rest on a further run, with no atom moved. All the others leave it out.", "The hull is built from a list of measured and predicted phases of these elements, in the same method. Most of those were relaxed by a learned potential and then loosely by DFT, which in a few left the potential's cell as it was.", "In our tests the cohesive energies of 22 transition metals missed by 0.4 eV per atom on average, and a compound carries its elements' errors in proportion.", "The states at the Fermi level are averaged over about 0.1 eV.", "The formation energy is relative to double hcp La, fcc Pt, grey Sn and diamond Si.", "r²SCAN puts grey tin, the reference for Sn, about 0.1 eV per atom too far below white tin, the metal (against the real difference in Mehl et al., arXiv:2010.07168). So a metal's formation energy can be about 0.1 eV too high for each Sn atom, as our fit to measured intermetallics also finds, with a wide scatter. That changes its energy above the hull only where elemental Sn is a competing phase."], "values": {"formation_energy_eV_per_atom": -1.053, "energy_above_hull_meV_per_atom": 0, "cohesive_energy_eV_per_atom": 5.44, "band_gap_eV": 0.0, "states_at_fermi_level_per_eV_per_atom": 0.34, "unenhanced_sommerfeld_coefficient_mJ_per_K2_per_mol_of_atoms": 0.81, "density_g_per_cm3": 8.84, "volume_Å3_per_atom": 22.57, "magnetic_order": "none", "formation_energy_with_spin_orbit_eV_per_atom": -1.048, "band_gap_with_spin_orbit_eV": 0.0, "states_at_fermi_level_with_spin_orbit_per_eV_per_atom": 0.34, "dimensions_of_bonding": 3, "is_polar": false, "nearest_neighbours_Å": {"Pt–Si": 2.45, "Pt–Sn": 2.69, "La–Si": 3.23}, "neighbours": {"La": "4 Si (2 at 3.23 and 2 at 3.26 Å), 6 Sn at 3.37 to 3.95 Å and 5 Pt (2 at 3.38, 1 at 3.42 and 2 at 3.43 Å)", "Pt": "4 Si (1 at 2.45, 1 at 2.46 and 2 at 2.47 Å), 1 Sn at 2.69 Å and 5 La (2 at 3.38, 1 at 3.42 and 2 at 3.43 Å)", "Sn": "1 Pt at 2.69 Å, 2 Sn at 2.81 Å and 6 La at 3.37 to 3.95 Å", "Si": "4 Pt (1 at 2.45, 1 at 2.46 and 2 at 2.47 Å), 4 Si (2 at 3.12 and 2 at 3.17 Å) and 4 La (2 at 3.23 and 2 at 3.26 Å)"}, "shortest_distances_of_other_pairs_Å": {"Pt–Pt": 3.77}, "lowest_mixture_of_other_formulas": [{"formula": "LaPtSi2", "space_group": "Cmcm", "share_of_atoms": 0.5, "formation_energy_eV_per_atom": -1.101, "structure_is_from": "the Materials Project"}, {"formula": "LaPtSn2", "space_group": "Immm", "share_of_atoms": 0.5, "formation_energy_eV_per_atom": -0.95, "structure_is_from": "Alexandria"}], "energy_above_that_mixture_meV_per_atom": -28}, "structure": {"cell": {"a": 4.425, "b": 4.469, "c": 9.352, "beta": 102.54}, "sites": [["La", "2e", 0.1355, 0.25, 0.2411], ["Pt", "2e", 0.3068, 0.25, 0.6154], ["Sn", "2e", 0.41, 0.25, 0.9097], ["Si", "2e", 0.7537, 0.25, 0.4986]], "relaxed_in": "r²SCAN", "before_relaxation": {"source": "a guess, made by putting other elements into another crystal's structure, and relaxing or resizing it with learned potentials", "space_group": "P2_1/m", "cell": {"a": 4.421, "b": 4.479, "c": 9.414, "beta": 103.55}, "sites": [["La", "2e", 0.1205, 0.25, 0.2395], ["Pt", "2e", 0.3081, 0.25, 0.6164], ["Sn", "2e", 0.451, 0.25, 0.9079], ["Si", "2e", 0.7493, 0.25, 0.4982]]}}, "notes_on_the_results": {"notes": ["Another structure of this formula, one built by analogy with a form of LaPtGeSi, in space group Cmcm, lies 1 meV per atom above the crystal, which counts as a tie, and has nearly the same volume.", "No lower state came from starting with parallel or opposed spins."]}, "run_times": {"relaxation_and_ground_state": ["The learned potential PET-MAD, first guess at the structure, which DFT may not use (8 atoms): 9 s on 4 vCPUs (AMD EPYC).", "r²SCAN single point, 9 runs (8 atoms): from 12 s (180 k-points, light settings) to 31 s (180 k-points, spin-polarised, light settings) on 4 vCPUs (AMD EPYC), summing to 2.7 min.", "r²SCAN single point, 5 runs: from 10 s (16 atoms, 98 k-points, spin-polarised, light settings) to 19 s (16 atoms, 96 k-points, spin-polarised, light settings) on 16 vCPUs (AMD EPYC), summing to 72 s.", "r²SCAN relaxation, 2 runs (8 atoms): 13 s (504 k-points, 5 steps) and 22 s (210 k-points, 10 steps) on 16 vCPUs (AMD EPYC).", "r²SCAN single point with band energies (8 atoms, 252 k-points, bands at 334 k-points): 16 s on 16 vCPUs (AMD EPYC).", "r²SCAN single point with density of states (8 atoms, 96 k-points, 768-point k-mesh for the density of states): 12 s on 16 vCPUs (AMD EPYC).", "r²SCAN+SOC single point with density of states (8 atoms, 96 k-points, 768-point k-mesh for the density of states): 18 s on 16 vCPUs (AMD EPYC).", "Together these used 52 vCPU-minutes."]}}